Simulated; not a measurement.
{"formula": "LaMg6Zn2", "space_group": "P4/mmm", "property": "orbital make-up of the electronic states", "method": {"name": "r²SCAN, with Löwdin's projections of the states", "program": "our DFT code", "known_error": "In our tests on 61 crystals, our DFT code and VASP agreed within 0.05 eV on a centre and 1 point on a share nine times in ten, but another choice of orbitals often changes a share by 10 to 60% of itself, and typically moves a centre by 0.1 eV, or by 0.3 for an early metal's d and 0.7 for a metal's p."}, "notes": ["Our DFT code projects the states on free atoms' orbitals, made orthogonal by Löwdin's method, and our own script averages over energy, so counts and shares are approximate.", "A shell's centre is the mean energy of the middle 80% of its filled states, over all its element's atoms, and its marks are the means around their 10% and 90% points. Its count includes its share of the bonds, so a formally empty shell has one too.", "In our tests against measurement (in arXiv:1505.05245 and arXiv:2007.11150), r²SCAN put the d states of Zn and Cd 1.6 to 3.2 eV too high.", "Energies are from the Fermi level, and states are counted down to −12 eV, or −17 for La 5d and Zn 3d. A shell may have gaps between its marks, so its centre is a mean and needn't be a level. Weight in a distant band can pull a mark far out, and the centre too.", "Densities of states are of both spins, and are converged to about 5%, except beside narrow peaks and in dips. Those at the Fermi level are averaged over about 0.1 eV, so beside a steep edge they take in its tail.", "The d shell of La is wide enough to take in part of the neighbours' states, so its weight in the filled states and at the Fermi level can be too high.", "The f shell of La is empty in the free atom, so its count is mixed in from other states, and its weight in the filled states and at the Fermi level depends much on the projection."], "caution": "Some of these results are doubtful; see the notes after them.", "structure": {"cell": {"a": 4.543, "c": 9.876}, "sites": [["La", "1a", 0, 0, 0], ["Mg", "1b", 0, 0, 0.5], ["Mg", "1d", 0.5, 0.5, 0.5], ["Mg", "4i", 0, 0.5, 0.2799], ["Zn", "2h", 0.5, 0.5, 0.1226]], "relaxed_in": "r²SCAN", "starting_structure": "a calculated one from the Alexandria database"}, "values": {"filled_shells": {"La 5d": {"electrons_per_atom": 2.9, "centre_eV": -1.34, "lower_mark_eV": -4.4, "upper_mark_eV": -0.2}, "La 4f": {"electrons_per_atom": 0.1, "centre_eV": -0.99, "lower_mark_eV": -3.6, "upper_mark_eV": -0.1}, "Zn 3d": {"electrons_per_atom": 10.0, "centre_eV": -7.23, "lower_mark_eV": -7.6, "upper_mark_eV": -7.0}}, "states_at_the_fermi_level_per_eV_per_atom": 0.45, "mean_states_per_eV_per_atom_in_ranges_from_the_fermi_level": {"−1.5 to 0 eV": 0.51, "−0.3 to 0 eV": 0.54, "0 to 0.3 eV": 0.44, "0 to 1.5 eV": 0.45}, "shares_at_the_fermi_level_percent": {"La 5d": 35, "La 4f": 3, "the rest": 62}, "states_at_the_fermi_level_per_eV_per_atom_of_its_element": {"La 5d": 1.43, "La 4f": 0.11, "Zn 3d": 0.008}}, "ground_state": {"method": "r²SCAN", "program": "our DFT code", "energy_above_hull_meV_per_atom": 4, "magnetic_order": "none"}, "notes_on_the_results": {"notes": ["Within 1.5 eV of the Fermi level the density of states, per eV and atom and averaged over about 0.1 eV, is highest (0.91) at the upper end of that range. Within 1.5 eV of the Fermi level it is lowest (0.31) at +0.75 eV.", "The rest of the states lies in shells that aren't named, such as most elements' outer s, or in no orbital, as between the atoms. At the Fermi level it is so large that the named shells are a poor description. Most metals' empty p shells aren't projected on, so their neighbours' counts and shares take in part of that weight."]}, "run_times": {"this_property": ["Our DFT code, r²SCAN single point with density of states (9 atoms, 256 k-points, 1,575-point k-mesh for the density of states): 15 s on 16 vCPUs (AMD EPYC)."]}}